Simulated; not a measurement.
{"formula": "La2ZrCo9", "space_group": "R-3m", "property": "relaxed structure and formation energy", "method": {"name": "r²SCAN", "program": "dft", "known_error": "On magnetic metals in our tests, it missed measured formation enthalpies by 0.08 eV per atom and volumes by 2% on average. Its competing phases and elements may have used any of our builds. Put on one zero, their energies agreed within 0.13 meV per atom in nine of ten, but about one magnetic run in fifty ended in another state."}, "notes": ["A learned potential took the relaxation's first steps, and DFT finished it. No distortion of lower symmetry was looked for, except any that an order of spins or orbitals brings, so the crystal may be unstable against one.", "The hull is built from a list of measured and predicted phases of these elements, in the same method. Most of those were relaxed by a learned potential and then loosely by DFT, which in a few left the potential's cell as it was.", "In our tests the cohesive energies of 22 transition metals missed by 0.4 eV per atom on average, and a compound carries its elements' errors in proportion.", "The states at the Fermi level are averaged over about 0.1 eV.", "A label such as Co1 counts that element's sites, in the structure's order.", "Our list of phases has no other structure of this formula, so none was compared.", "r²SCAN puts the magnetic metals Cr, Fe and Co too low in energy beside many of their compounds, so one that has been made can seem unstable, most of all where that element is among its competing phases. In our tests, the formation energies of CoSb, Co₂P, Zr₂Co, HfCo₂, FeGe, FeSi and Cr₃Si lay about 0.1 to 0.2 eV per atom above measured ones, but those of Pt's alloys with Cr or Fe (CrPt₃, FePt, FePt₃ and Fe₃Pt) lay about as far below.", "r²SCAN can give a metal moments that are too large, or that the real one lacks, and can choose the wrong order."], "structure": {"cell": {"a": 4.854, "c": 26.21}, "sites": [["La", "6c", 0, 0, 0.1393], ["Zr", "3a", 0, 0, 0], ["Co", "3b", 0, 0, 0.5], ["Co", "6c", 0, 0, 0.3289], ["Co", "18h", 0.1624, 0.8376, 0.4088]], "relaxed_in": "r²SCAN", "before_relaxation": {"source": "a calculated one from the Alexandria database", "space_group": "R-3m", "cell": {"a": 4.887, "c": 25.57}, "sites": [["La", "6c", 0, 0, 0.1388], ["Zr", "3a", 0, 0, 0], ["Co", "3b", 0, 0, 0.5], ["Co", "6c", 0, 0, 0.3328], ["Co", "18h", 0.165, 0.835, 0.4093]]}}, "values": {"formation_energy_eV_per_atom": 0.036, "energy_above_hull_meV_per_atom": 139, "cohesive_energy_eV_per_atom": 4.64, "band_gap_eV": 0.0, "states_at_fermi_level_per_eV_per_atom": 0.95, "unenhanced_sommerfeld_coefficient_mJ_per_K2_per_mol_of_atoms": 2.25, "density_g_per_cm3": 8.38, "volume_Å3_per_atom": 14.86, "magnetic_order": "ferrimagnetic", "kind_of_order_is_decided_in_this_method": true, "net_moment_μB_per_formula_unit": 11.48, "dimensions_of_bonding": 3, "is_polar": false, "nearest_neighbours_Å": {"Co–Co": 2.35, "Zr–Co": 2.81, "La–Co": 2.89}, "neighbours": {"La": "12 Co (3 at 2.89, 6 at 2.95 and 3 at 3.42 Å), 3 La at 3.15 Å and 1 Zr at 3.65 Å", "Zr": "18 Co (6 at 2.81 and 12 at 3.13 Å) and 2 La at 3.65 Å", "Co1": "6 Co at 2.75 Å and 6 La at 2.89 Å [distorted icosahedron]", "Co2": "9 Co (3 at 2.35, 3 at 2.50 and 3 at 2.81 Å) and 3 Zr at 2.81 Å", "Co3": "7 Co at 2.35 to 2.75 Å, 3 La (2 at 2.95 and 1 at 3.42 Å) and 2 Zr at 3.13 Å [icosahedron]"}, "lowest_mixture_of_other_formulas": [{"formula": "LaCo3", "space_group": "R-3m", "share_of_atoms": 0.528, "formation_energy_eV_per_atom": -0.036, "structure_is_from": "Alexandria"}, {"formula": "Zr6Co23", "space_group": "Fm-3m", "share_of_atoms": 0.403, "formation_energy_eV_per_atom": -0.195, "structure_is_from": "the Materials Project"}, {"formula": "LaCo", "space_group": "P6_3/mmc", "share_of_atoms": 0.069, "formation_energy_eV_per_atom": -0.07, "structure_is_from": "our own calculations"}], "energy_above_that_mixture_meV_per_atom": 139}, "notes_on_the_results": {"notes": ["The formation energy is relative to double hcp La, ω-Zr (lower in r²SCAN than its usual form) and ferromagnetic fcc Co (lower in r²SCAN than its usual form)."]}, "run_times": {"relaxation_and_ground_state": ["The learned potential PET-OMat, first guess at the structure, which DFT may not use (12 atoms): 9 s on 4 vCPUs (AMD EPYC).", "r²SCAN single point, 2 runs (12 atoms, spin-polarised): 31 s (256 k-points, light settings) and 42 s (64 k-points) on 4 vCPUs.", "r²SCAN relaxation, 7 runs (spin-polarised): from 22 s (12 atoms, 256 k-points, 7 steps) to 82 s (12 atoms, 256 k-points, 9 steps) on 16 vCPUs, summing to 4.9 min.", "r²SCAN single point, 9 runs (12 atoms): from 8 s (256 k-points, light settings) to 1.7 min (256 k-points, spin-polarised, light settings) on 4 vCPUs, summing to 5.0 min.", "r²SCAN single point, 12 runs (spin-polarised): from 9 s to 30 s (both of those: 24 atoms, 128 k-points, light settings) on 16 vCPUs, summing to 4.3 min.", "r²SCAN single point with band energies (12 atoms, 512 k-points, bands at 150 k-points, spin-polarised): 37 s on 16 vCPUs (Intel Xeon).", "Together these used 3.0 vCPU-hours."]}}